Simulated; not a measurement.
{"formula": "BaAl(BO3)F2", "space_group": "P-62c", "property": "point defect", "of": {"defect": "Ba vacancy"}, "method": {"name": "r²SCAN supercell at one k-point, searched from several starting structures in PBEsol, corrected for its size, and set against HSE06's band edges", "program": "VASP 6.6.1, with our DFT code for the band edges and the permittivity, and pydefect 0.10.1 for the correction"}, "notes": ["Charges from +2 to −2 were calculated, in a supercell of 64 atoms whose images lie 9.8 Å apart. There, at one mean-value k-point, away from Γ, VASP relaxed 25 defect structures with PBEsol, and then, with r²SCAN, the best at each charge that the defect held. A relaxation stops, often at its first step in the second functional, once it is predicted to gain under 4 meV more in the first or 8 meV in the second, and that gain is counted. One that runs out of steps may have up to 50 meV left. The size correction (after Kumagai and Oba) uses a static permittivity of 8.7 to 9.3 by axis.", "Only the nearest neighbours are listed, so longer bonds may be left out.", "The remaining notes are on the crystal's structure and ground state.", "The gap in r²SCAN is typically 20 to 30% too narrow, by our tests."], "caution": "Some of these results are doubtful; see the notes after them.", "values": {"stable_charges": null, "transition_levels": null, "formation_energy_with_fermi_level_at_valence_band_top_eV": null, "formation_energy_with_fermi_level_in_mid_gap_eV": null}, "structure": {"cell": {"a": 4.887, "c": 9.372}, "sites": [["Ba", "2a", 0, 0, 0], ["Al", "2c", "1/3", "2/3", 0.25], ["B", "2d", "2/3", "1/3", 0.25], ["O", "6h", 0.3829, 0.0555, 0.25], ["F", "4f", "1/3", "2/3", 0.0538]], "relaxed_in": "r²SCAN", "starting_structure": "a calculated one from the Materials Project"}, "ground_state": {"method": "r²SCAN", "program": "our DFT code", "energy_above_hull_meV_per_atom": 0, "magnetic_order": "none"}, "notes_on_the_results": {"notes": ["The band edges are HSE06's, by our DFT code, 8.3 eV apart. Aligned by the mean electrostatic potential, HSE06's valence-band top lies 0.91 eV below r²SCAN's, and its conduction-band bottom 0.21 eV above r²SCAN's, whose gap is 7.18 eV with the supercell's settings. Unless it is said below, a deep level stays put while those edges move, so its depth changes by that edge's shift.", "The defect's levels aren't settled, since at a charge of +2 the whole cell rearranged. Started from the same rearrangement, the perfect supercell gains nothing that matters in PBEsol, so the rearrangement is the defect's own, and reaches too far for this cell.", "The study goes on without counting those runs of the defect, so none of the numbers below is settled. As the Fermi level rises through the gap, the defect's charge goes from +2 to −1, then −2. (+2/−1) isn't settled: at a charge of +1, its electron might trap itself in so polar a crystal, and no distortion that would trap it was calculated. The charge of +2 may not be stable at all, since the state at a charge of 0 may lie lower. (−1/−2) lies 2.28 eV above the valence-band top and 6.02 eV below the conduction-band bottom: its hole traps itself on a single O (one with 1 Al, 1 B and 1 Ba neighbours). That comes from the closed shell's own orbital, counted from the band edge, which avoids the self-interaction that spreads such a carrier. This level moves with that edge, so HSE06's shift is no part of its depth.", "At a charge of −2, its 6 nearest F (at first 2.87 Å away) move about 0.15 Å outwards, and its 6 nearest O (at first 2.93 Å away) move about 0.1 Å outwards. At a charge of +2, one F atom nearby moves 2.7 Å, into the empty site, and then has 1 O at 1.44 Å, while one other F atom moves 2.2 Å towards the site, and 3 atoms have between them formed 1 O–O bond of 1.44 Å and 1 F–O bond of 1.44 Å. At a charge of −1 the defect has the trapped hole. 75% of its orbital is on one O, with 8% on one F and 7% on another O nearby. The first O's bond to B, of 1.35 Å, lengthens by 0.08 Å, its bond to Al, of 1.77 Å, lengthens by 0.11 Å, and its bond to Ba, of 2.83 Å, lengthens by 0.13 Å. Farther out, one F at 2.53 Å moves most, by 0.25 Å inwards.", "Formation energy, not settled: 0.52 eV with the Fermi level in mid-gap (5.27 eV at the valence-band top and −7.78 eV at the conduction-band bottom), under the conditions of growth that favour the defect most, with a chemical potential, counted from the element at 0 K, of −6.61 eV for Ba, in equilibrium with O₂ gas at 1000 K and 1 bar, solid Al₆(BO₃)₅F₃ from the Materials Project, solid Ba₃Al₂F₁₂ from the Materials Project and solid BaB₄O₇ from the Materials Project. Under the conditions that favour it least, it costs 4.15 eV more. Where the energy is below zero, the defect would form until it had moved the Fermi level.", "At a charge of −1 the defect can capture an electron from the conduction-band bottom, which frees 6.02 eV. Its luminescence isn't settled, since its levels aren't, so these numbers are only for information. The atoms then move, by 3.1 amu^½ Å in mass-weighted distance, and give 1.60 eV to phonons, so the emission peaks at 4.42 eV. Of that relaxation, 0.52 eV is the correction for the cell's size, mostly for the ions' polarisation beyond it. The motion and its forces are only those within the cell. By the forces that set off that motion, the phonons' mean energy is 94 meV, and so the Huang–Rhys factor is 17. That makes the band 0.91 eV wide at half its height in the cold, and 0.94 eV at 300 K. The two states' parabolas cross 3.1 eV up, which is the classical barrier to capture without light. Any error in HSE06's gap passes into these energies.", "At a charge of +2 at least one starting structure didn't settle, or rearranged the whole cell, and is left out. At a charge of 0 or above, the vacancy's holes can bond the anions around it in many ways. So further starting structures brought those anions together, or moved one towards the empty site. The most promising new structures, if any, were also relaxed in r²SCAN, and count where it finds them clearly lower. A still lower one isn't ruled out.", "These further numbers aren't settled. Another state at a charge of +2 isn't counted, since the whole cell rearranged. A state at a charge of +1 isn't counted, since this method can't put a further, loosely held hole on the same footing as the trapped first one. If they are counted, then by r²SCAN's own states, at +2, +1, 0, −1 and −2, without the trapped one, the metastable (0/−1) lies 1.10 eV above the valence-band top, (+2/−2) lies 1.14 eV above the valence-band top and the metastable (+2/+1) lies 2.67 eV above the valence-band top. A carrier in a wide orbital is counted from its band edge there, and moves with it from r²SCAN to HSE06. The energy of so spread a hole depends on the cell. At its one k-point, the perfect crystal's highest filled level lies 0.03 eV below the valence-band top."], "on_the_method": {"known_error": "This sort of defect wasn't checked systematically, but donors' levels deeper than 0.1 eV were 0.4 eV from measured ones on average, and anion vacancies' 0.6 eV; formation energies were 0.5 eV off for Schottky and Frenkel pairs, nearly all in halides, and a like calculation of neutral oxygen vacancies was 0.8 eV off."}}, "run_times": {"this_property": ["Our DFT code, r²SCAN single point (16 atoms, 75 k-points): 14 s on 4 vCPUs (Intel Xeon).", "Our DFT code, HSE06 single point with band energies (16 atoms, 32 k-points, bands at 2 k-points): 30 s on 16 vCPUs (Intel Xeon).", "Our DFT code, r²SCAN single point with band energies (16 atoms, 108 k-points, bands at 4 k-points): 19 s on 4 vCPUs (Intel Xeon).", "Our DFT code, r²SCAN DFPT Γ-point phonons, permittivity and Born charges with their ground state (16 atoms, 75 k-points, further k-points of its own for the field's response): 27 s on 16 vCPUs (AMD EPYC).", "pydefect, finite-size charge corrections, 30 runs: 1 to 3 s each on 4 vCPUs, summing to 68 s.", "Its runs, timed or not, include those on the perfect crystal, and any on an element, but not those behind its hull of competing phases."]}}